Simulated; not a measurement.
{"material": "amorphous SiO₂/largely crystalline HfO₂ with an oxide layer of 75% Rb and 25% Ga", "family": "dipole layers between amorphous silica and largely crystalline hafnia", "design": {"dopant": "Ga", "codopant": "Rb", "share": 75}, "added_cations_1e14_per_cm2": {"Ga": 1.81, "Rb": 5.44}, "method": "Learned potentials made this structure. NEP89 quenched the two films, and PET-MAD relaxed them, and then, with every mass set to 25 u, melted the middle of the stack at 5000 K, held it at 3200 K for 4.5 ps, cooled it to 1400 K in 9 ps and then to 100 K, and relaxed it. r²SCAN at 500 eV (PAW, Γ point, dipole correction) then relaxed it for up to 12 steps, towards 0.12 eV/Å. Atoms tagged 0 stayed where the potentials put them, and those tagged 2 moved as one body. The undoped stacks' and crystalline oxides' values were calculated beforehand in the DFT code, with the same PAW files. A threshold shift is the vacuum step of a blank, which is the same stack with a layer of HfO₂, less this stack's.", "check_against_measurements": "This method missed its check: for six elements, differences between mean shifts were 0.32 V off, where 0.25 was allowed and predicting no change gives 0.44. That supports a large change's direction, and not its size. The other quantities are unchecked. No measured shift was compared for Ga. No measured shift was compared for Rb.", "limits": "There is no silicon channel, gate metal or fixed charge, and the layer was put at the interface by hand. The potentials have no explicit long-range electrostatics. PET-MAD's energies favour large dipoles more than r²SCAN's do, so it probably exaggerates differences between layers. The slab's free faces can set its gap. The melt's height is fixed by an assumed volume for each oxide, which the added thickness mostly repeats.", "note": "This is one small glass. Its step scatters from glass to glass by 0.6 to 1.2 V, depending on the layer, so only the mean of many is a prediction. A state's shares are as the DFT code divides it among the atoms, and another division would give other shares.", "zero_of_the_shifts": "The blank only adds HfO₂ to HfO₂, which should shift nothing, yet its vacuum step lies 0.26 ± 0.05 V from that of the stack with no layer, for an unknown cause. So the zero of these shifts is unsure by about that much, and those from the blank were mostly more negative than the measured ones.", "threshold_shift_of_all_cells_V": {"mean": -1.394, "standard_error": 0.114, "cells": 125, "mean_from_the_stack_with_no_layer": -1.127}, "r2SCAN": {"vacuum_step_hafnia_less_silica_eV": -0.812, "slab_gap_eV": 3.564, "highest_filled_state_shares": {"O": 0.93, "Si": 0.05, "Hf": 0.0, "Rb": 0.01, "Ga": 0.0}, "lowest_empty_state_shares": {"O": 0.47, "Si": 0.01, "Hf": 0.41, "Rb": 0.07, "Ga": 0.04}, "threshold_shift_V": -0.571, "largest_force_left_eV_per_angstrom": 0.045, "dopants": {"Ga": {"effective_coordination_number": 3.8, "oxygen_bond_angstrom": 1.856, "share_of_its_oxygens_on_Si": 0.0, "share_of_its_oxygens_on_Hf": 0.88}, "Rb": {"effective_coordination_number": 5.53, "oxygen_bond_angstrom": 2.973, "share_of_its_oxygens_on_Si": 0.5, "share_of_its_oxygens_on_Hf": 0.54}}, "Si_O_Si_bridges": 46, "oxygens_on_one_Si": 4, "O_O_bonds": 0}, "structure_from_the_learned_potentials": {"cell_angstrom": [10.5, 10.5, 29.0], "elements": "O O O O O O O O Si O Si O O O Si O Si O O Si O Si O O Si Si Si O O O Si O O O Si O Si O O O Si O O O O O O O O Si Si Si Si O Si O O O O Si O O Si O Si O Si O O O Si Si Hf O O Hf Hf O O O O Hf O O O O O Hf O Hf O O O O Hf O O Hf O Hf O Hf O O O O O O Hf O O O O Hf Hf Hf O Hf O O Hf O O O Hf O Hf O O O Hf Hf O O Hf O Hf O O O Hf O Hf O O O O Rb Ga Ga Rb Rb O Rb O Rb O Rb", "tags": "00101010110110110010100000011110010101010110100010100010111100111010101121212222121221211112112121121212221122221211212211212212212211211112121111111111111111", "positions_angstrom": [[5.346, 7.885, 5.444], [6.791, 5.822, 5.844], [6.483, 10.208, 10.276], [0.037, 2.566, 6.66], [6.208, 6.347, 12.186], [3.437, 4.273, 8.079], [8.712, 5.319, 12.122], [1.665, 0.792, 5.691], [3.751, 9.018, 11.131], [9.047, 0.203, 10.0], [1.586, 2.216, 6.454], [7.318, 5.044, 9.91], [0.373, 9.121, 10.873], [2.336, 8.826, 7.19], [7.563, 0.624, 9.512], [1.747, 3.441, 9.89], [7.77, 0.373, 6.292], [4.191, 5.452, 5.82], [7.236, 2.084, 10.206], [1.474, 7.513, 7.666], [5.258, 1.607, 12.071], [8.383, 5.905, 6.114], [7.542, 0.557, 7.888], [5.347, 9.317, 7.64], [9.937, 8.491, 5.904], [5.214, 8.133, 8.755], [2.143, 9.734, 5.829], [0.432, 3.897, 12.04], [5.112, 8.831, 11.959], [3.907, 8.534, 9.603], [10.132, 0.032, 11.163], [5.153, 6.782, 7.839], [8.458, 3.424, 7.979], [2.708, 2.449, 12.099], [2.932, 2.97, 8.894], [3.272, 0.062, 11.205], [5.375, 6.476, 6.242], [7.924, 10.402, 14.828], [8.534, 5.994, 7.739], [2.554, 8.039, 11.67], [9.028, 3.075, 6.481], [7.753, 1.723, 12.831], [9.876, 4.863, 9.763], [8.937, 9.77, 5.993], [0.5, 6.498, 11.547], [9.098, 7.178, 5.367], [3.725, 9.862, 5.388], [1.899, 6.135, 6.887], [7.823, 8.692, 12.093], [8.52, 4.809, 8.849], [6.599, 8.763, 11.146], [2.922, 4.879, 6.648], [5.168, 9.394, 6.011], [10.449, 7.977, 7.358], [8.72, 0.817, 13.763], [0.84, 8.941, 5.125], [6.406, 7.82, 9.798], [0.586, 1.349, 11.019], [9.734, 0.047, 12.734], [1.306, 2.75, 11.285], [6.382, 10.398, 5.578], [2.355, 1.893, 7.84], [1.208, 7.751, 10.777], [4.041, 2.245, 9.829], [6.71, 2.27, 11.732], [8.192, 1.866, 5.784], [3.859, 1.561, 11.301], [2.261, 3.598, 5.856], [1.533, 7.283, 9.271], [8.988, 4.465, 5.629], [10.11, 5.144, 11.335], [7.125, 5.27, 11.534], [3.983, 2.381, 23.45], [7.754, 7.016, 17.332], [2.694, 4.134, 23.82], [5.509, 9.457, 19.29], [1.318, 4.133, 22.35], [0.196, 9.384, 22.054], [7.976, 5.877, 21.86], [7.97, 9.378, 21.859], [0.285, 6.48, 17.376], [3.98, 9.381, 23.451], [3.976, 8.125, 19.773], [5.449, 5.882, 22.052], [5.134, 7.632, 23.871], [6.922, 4.313, 20.258], [2.722, 9.382, 21.868], [7.225, 6.142, 19.073], [2.415, 5.664, 18.361], [0.361, 5.663, 19.3], [4.904, 2.795, 16.397], [7.94, 7.63, 23.812], [6.744, 0.335, 20.204], [2.487, 2.47, 18.403], [1.317, 7.634, 22.352], [10.437, 9.17, 19.24], [2.689, 0.632, 23.822], [2.14, 9.238, 19.576], [9.195, 6.716, 19.483], [3.986, 5.881, 23.448], [9.238, 1.383, 19.741], [6.569, 4.133, 22.345], [3.886, 0.13, 19.668], [10.38, 7.634, 23.875], [5.136, 4.132, 23.873], [2.692, 7.634, 23.824], [5.164, 6.061, 18.571], [5.381, 10.13, 17.395], [9.228, 9.381, 23.443], [2.726, 5.885, 21.867], [0.198, 2.384, 22.054], [5.444, 9.384, 22.055], [7.62, 1.754, 17.344], [9.23, 2.383, 23.444], [4.988, 4.086, 18.006], [0.52, 2.303, 19.146], [5.132, 0.633, 23.875], [3.584, 2.113, 19.953], [7.939, 0.634, 23.808], [10.379, 0.633, 23.872], [9.443, 8.018, 17.691], [6.952, 4.317, 17.82], [7.942, 4.135, 23.821], [8.135, 9.668, 18.146], [6.562, 0.634, 22.343], [7.972, 2.391, 21.86], [8.754, 10.002, 19.979], [0.201, 5.885, 22.059], [10.383, 4.131, 23.874], [1.467, 0.753, 20.212], [1.315, 0.633, 22.35], [9.23, 5.881, 23.446], [5.493, 2.298, 18.937], [10.019, 9.25, 16.25], [6.564, 7.633, 22.342], [1.214, 4.059, 20.251], [3.546, 6.149, 19.902], [6.659, 7.853, 20.096], [1.532, 7.299, 20.217], [2.724, 2.38, 21.868], [9.099, 0.522, 16.522], [5.446, 2.384, 22.055], [7.77, 2.851, 19.203], [9.571, 3.878, 18.88], [9.584, 1.713, 14.821], [2.255, 8.667, 17.703], [4.085, 4.134, 19.918], [7.46, 3.846, 15.057], [2.142, 6.976, 16.939], [5.79, 1.384, 17.228], [9.697, 7.891, 13.778], [1.25, 3.889, 15.748], [2.751, 6.336, 15.431], [3.66, 5.652, 12.944], [0.123, 1.548, 17.358], [2.519, 0.426, 16.242], [6.531, 3.827, 12.076], [6.132, 8.303, 14.635]]}, "structure_after_r2SCAN": {"cell_angstrom": [10.5, 10.5, 29.0], "elements": "O O O O O O O O Si O Si O O O Si O Si O O Si O Si O O Si Si Si O O O Si O O O Si O Si O O O Si O O O O O O O O Si Si Si Si O Si O O O O Si O O Si O Si O Si O O O Si Si Hf O O Hf Hf O O O O Hf O O O O O Hf O Hf O O O O Hf O O Hf O Hf O Hf O O O O O O Hf O O O O Hf Hf Hf O Hf O O Hf O O O Hf O Hf O O O Hf Hf O O Hf O Hf O O O Hf O Hf O O O O Rb Ga Ga Rb Rb O Rb O Rb O Rb", "tags": "00101010110110110010100000011110010101010110100010100010111100111010101121212222121221211112112121121212221122221211212211212212212211211112121111111111111111", "positions_angstrom": [[5.346, 7.885, 5.444], [6.791, 5.822, 5.844], [6.468, 10.208, 10.258], [0.037, 2.566, 6.66], [6.293, 6.342, 12.19], [3.437, 4.273, 8.079], [8.768, 5.305, 12.107], [1.665, 0.792, 5.691], [3.769, 9.004, 11.141], [9.054, 0.187, 9.937], [1.586, 2.216, 6.454], [7.331, 5.033, 9.915], [0.425, 9.092, 10.703], [2.336, 8.826, 7.19], [7.56, 0.617, 9.505], [1.769, 3.468, 9.895], [7.77, 0.373, 6.292], [4.191, 5.452, 5.82], [7.236, 2.075, 10.191], [1.474, 7.513, 7.666], [5.262, 1.635, 12.071], [8.383, 5.905, 6.114], [7.542, 0.557, 7.888], [5.347, 9.317, 7.64], [9.937, 8.491, 5.904], [5.214, 8.133, 8.755], [2.143, 9.734, 5.829], [0.426, 3.849, 12.014], [5.135, 8.8, 11.952], [3.913, 8.544, 9.603], [10.185, -0.01, 11.046], [5.153, 6.782, 7.839], [8.458, 3.424, 7.979], [2.697, 2.419, 12.092], [2.932, 2.97, 8.894], [3.298, 0.047, 11.245], [5.375, 6.476, 6.242], [8.112, 10.235, 14.724], [8.534, 5.994, 7.739], [2.566, 8.028, 11.665], [9.028, 3.075, 6.481], [7.784, 1.598, 12.77], [9.892, 4.85, 9.735], [8.937, 9.77, 5.993], [0.539, 6.47, 11.511], [9.098, 7.178, 5.367], [3.725, 9.862, 5.388], [1.899, 6.135, 6.887], [7.873, 8.713, 12.003], [8.52, 4.809, 8.849], [6.608, 8.761, 11.125], [2.922, 4.879, 6.648], [5.168, 9.394, 6.011], [10.449, 7.977, 7.358], [8.816, 0.702, 13.646], [0.84, 8.941, 5.125], [6.407, 7.816, 9.784], [0.625, 1.324, 10.892], [9.832, -0.044, 12.611], [1.312, 2.717, 11.253], [6.382, 10.398, 5.578], [2.355, 1.893, 7.84], [1.25, 7.72, 10.741], [4.037, 2.23, 9.824], [6.741, 2.239, 11.731], [8.192, 1.866, 5.784], [3.868, 1.553, 11.3], [2.261, 3.598, 5.856], [1.589, 7.221, 9.25], [8.988, 4.465, 5.629], [10.15, 5.118, 11.303], [7.182, 5.246, 11.543], [4.372, 2.166, 23.136], [8.149, 6.777, 16.998], [3.083, 3.919, 23.506], [5.903, 9.246, 19.0], [1.706, 3.918, 22.036], [0.584, 9.168, 21.74], [8.364, 5.661, 21.546], [8.359, 9.163, 21.545], [0.674, 6.266, 17.048], [4.369, 9.166, 23.137], [4.376, 7.902, 19.464], [5.837, 5.667, 21.739], [5.523, 7.416, 23.558], [7.292, 4.097, 19.963], [3.11, 9.166, 21.554], [7.622, 5.909, 18.754], [2.791, 5.452, 18.054], [0.748, 5.44, 18.991], [5.326, 2.59, 16.098], [8.328, 7.415, 23.498], [7.152, 0.134, 19.897], [2.869, 2.249, 18.082], [1.706, 7.419, 22.038], [10.841, 8.955, 18.909], [3.078, 0.416, 23.508], [2.545, 9.026, 19.263], [9.586, 6.504, 19.157], [4.374, 5.666, 23.134], [9.648, 1.129, 19.45], [6.958, 3.918, 22.031], [4.284, -0.089, 19.368], [10.769, 7.419, 23.562], [5.525, 3.917, 23.559], [3.08, 7.419, 23.51], [5.555, 5.843, 18.256], [5.754, 9.914, 17.101], [9.617, 9.166, 23.129], [3.114, 5.67, 21.553], [0.587, 2.169, 21.74], [5.833, 9.169, 21.741], [7.987, 1.524, 17.152], [9.619, 2.168, 23.13], [5.383, 3.864, 17.717], [0.903, 2.081, 18.832], [5.52, 0.418, 23.561], [3.952, 1.898, 19.64], [8.327, 0.419, 23.494], [10.767, 0.417, 23.558], [9.836, 7.8, 17.374], [7.353, 4.085, 17.555], [8.33, 3.92, 23.507], [8.512, 9.418, 17.866], [6.95, 0.418, 22.029], [8.361, 2.175, 21.546], [9.163, 9.75, 19.686], [0.59, 5.669, 21.745], [10.772, 3.916, 23.56], [1.868, 0.544, 19.9], [1.704, 0.418, 22.036], [9.619, 5.665, 23.132], [5.851, 2.066, 18.64], [10.383, 9.065, 15.948], [6.953, 7.418, 22.028], [1.616, 3.846, 19.94], [3.932, 5.93, 19.593], [7.064, 7.635, 19.785], [1.919, 7.084, 19.9], [3.112, 2.164, 21.554], [9.441, 0.315, 16.312], [5.834, 2.169, 21.741], [8.145, 2.596, 18.966], [9.956, 3.643, 18.595], [9.732, 1.61, 14.637], [2.67, 8.464, 17.392], [4.467, 3.919, 19.605], [7.889, 3.839, 14.894], [2.526, 6.769, 16.65], [6.17, 1.168, 16.933], [9.583, 7.764, 13.666], [1.567, 3.682, 15.465], [3.172, 6.154, 15.15], [3.79, 5.482, 12.69], [0.508, 1.344, 17.046], [2.867, 0.201, 15.867], [6.626, 3.797, 12.097], [6.137, 8.099, 14.734]]}, "run_times": ["melt and quench of 2 cells with the learned potential PET-MAD, 64 runs (158 atoms): 2,617 to 5,335 s each on 4 vCPUs (AMD EPYC, Intel Xeon).", "r²SCAN relaxation, 125 runs (158 atoms): 124 to 1,173 s each on 16 vCPUs (AMD EPYC, Intel Xeon).", "HSE06 single point, 4 runs (158 atoms): 615 to 832 s each on 16 vCPUs (Intel Xeon)."]}